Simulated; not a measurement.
{"series": "recombinative desorption, as the reaction changes (crystal: Si; face: (001)-2×1; cover of the other sites: none; site: the two atoms of one dimer; a guest atom: with one Sb atom just under the site)", "what_changes": "the reaction", "about": "These values are gathered from the members' own records, and the series may have further members that aren't given here. A pair of members is compared in the methods that have both. The methods disagree on it if two put it in opposite orders, each by more than any stated margin, and it's otherwise too close to tell if one is within that margin. Signs are counted likewise. A percentage is null where the mean size is within the margin. Agreement between methods doesn't show that they're right.", "quantities": [{"quantity": "the largest rise on the whole way from the reactants to the products, any desorption included, in eV", "methods_and_checks": ["Plane-wave PAW DFT on slabs in the DFT code, with no zero-point terms. A learned potential proposed the structures, r²SCAN+rVV10 converged them, and any other method is a single point on those. This sort of step missed our check against measurements. Against 6 measured barriers to the desorption of H₂ from Si, Ge and diamond, and of HCl and HBr from Ge, with zero-point terms added and the lowest of our mechanisms for each, r²SCAN+rVV10 was off by 0.33 eV on average (15% of their mean size), and too high in 4. On the same structures the error was 0.34 eV (15%) in HSE06-D3(BJ), 0.43 eV (19%) in rev-vdW-DF2, 0.49 eV (21%) in RPBE. Of 8 differences over 0.3 eV between those cases, r²SCAN+rVV10 had the right sign in 8, and was off by 0.63 eV (39%) on average. Most of the references rest on desorption peaks with an assumed prefactor, and are uncertain by about 15%. The largest misses, on diamond, are each for one mechanism. RPBE has no dispersion term, so can put a state that dispersion binds, as it does a large adsorbed molecule, far too high. The methods' agreement is therefore also counted without it."], "members": [{"member": "Cl* + H* → HCl(g), at the two atoms of one dimer (Si–Cl and Si–H)", "note": "No saddle was found. Its own record lists a doubt. The program warned of one of its states in HSE06-D3(BJ).", "r²SCAN+rVV10": 2.96, "HSE06-D3(BJ)": 2.92, "rev-vdW-DF2": 2.63, "RPBE": 2.33}, {"member": "H* + H* → H₂(g), at the two atoms of one dimer (Si–H and Si–H)", "note": "Its own record lists a doubt.", "r²SCAN+rVV10": 2.6, "HSE06-D3(BJ)": 2.57, "rev-vdW-DF2": 2.44, "RPBE": 2.45}], "agreement": {"margin": 0.03, "all methods but RPBE": {"on_each_member's_sign": {"agree": 2, "disagree": 0}, "on_each_pair's_order": {"agree": 1, "disagree": 0}}, "all methods": {"on_each_member's_sign": {"agree": 2, "disagree": 0}, "on_each_pair's_order": {"agree": 0, "disagree": 1}}, "HSE06-D3(BJ) against r²SCAN+rVV10": {"on_each_member's_sign": {"agree": 2, "disagree": 0}, "on_each_pair's_order": {"agree": 1, "disagree": 0}, "mean_difference": -0.035, "mean_absolute_difference_as_percent_of_the_mean_size": 1.3, "mean_absolute_difference_in_changes_between_members_as_percent_of_their_mean_size": 2.8}, "rev-vdW-DF2 against r²SCAN+rVV10": {"on_each_member's_sign": {"agree": 2, "disagree": 0}, "on_each_pair's_order": {"agree": 1, "disagree": 0}, "mean_difference": -0.245, "mean_absolute_difference_as_percent_of_the_mean_size": 8.8, "mean_absolute_difference_in_changes_between_members_as_percent_of_their_mean_size": 47.2}, "RPBE against r²SCAN+rVV10": {"on_each_member's_sign": {"agree": 2, "disagree": 0}, "on_each_pair's_order": {"agree": 0, "disagree": 1}, "mean_difference": -0.39, "mean_absolute_difference_as_percent_of_the_mean_size": 14.0, "mean_absolute_difference_in_changes_between_members_as_percent_of_their_mean_size": 133.3}}}, {"quantity": "the reaction energy, in eV", "methods_and_checks": ["Plane-wave PAW DFT on slabs in the DFT code, with no zero-point terms. A learned potential proposed the structures, r²SCAN+rVV10 converged them, and any other method is a single point on those. This sort of step missed our check against measurements. Against 6 measured barriers to the desorption of H₂ from Si, Ge and diamond, and of HCl and HBr from Ge, with zero-point terms added and the lowest of our mechanisms for each, r²SCAN+rVV10 was off by 0.33 eV on average (15% of their mean size), and too high in 4. On the same structures the error was 0.34 eV (15%) in HSE06-D3(BJ), 0.43 eV (19%) in rev-vdW-DF2, 0.49 eV (21%) in RPBE. Of 8 differences over 0.3 eV between those cases, r²SCAN+rVV10 had the right sign in 8, and was off by 0.63 eV (39%) on average. Most of the references rest on desorption peaks with an assumed prefactor, and are uncertain by about 15%. The largest misses, on diamond, are each for one mechanism. RPBE has no dispersion term, so can put a state that dispersion binds, as it does a large adsorbed molecule, far too high. The methods' agreement is therefore also counted without it."], "members": [{"member": "Cl* + H* → HCl(g), at the two atoms of one dimer (Si–Cl and Si–H)", "note": "Its own record lists a doubt. The program warned of one of its states in HSE06-D3(BJ).", "r²SCAN+rVV10": 2.96, "HSE06-D3(BJ)": 2.92, "rev-vdW-DF2": 2.63, "RPBE": 2.33}, {"member": "H* + H* → H₂(g), at the two atoms of one dimer (Si–H and Si–H)", "note": "Its own record lists a doubt.", "r²SCAN+rVV10": 2.13, "HSE06-D3(BJ)": 2.12, "rev-vdW-DF2": 1.85, "RPBE": 1.72}], "agreement": {"margin": 0.03, "all methods but RPBE": {"on_each_member's_sign": {"agree": 2, "disagree": 0}, "on_each_pair's_order": {"agree": 1, "disagree": 0}}, "all methods": {"on_each_member's_sign": {"agree": 2, "disagree": 0}, "on_each_pair's_order": {"agree": 1, "disagree": 0}}, "HSE06-D3(BJ) against r²SCAN+rVV10": {"on_each_member's_sign": {"agree": 2, "disagree": 0}, "on_each_pair's_order": {"agree": 1, "disagree": 0}, "mean_difference": -0.025, "mean_absolute_difference_as_percent_of_the_mean_size": 1.0, "mean_absolute_difference_in_changes_between_members_as_percent_of_their_mean_size": 3.6}, "rev-vdW-DF2 against r²SCAN+rVV10": {"on_each_member's_sign": {"agree": 2, "disagree": 0}, "on_each_pair's_order": {"agree": 1, "disagree": 0}, "mean_difference": -0.305, "mean_absolute_difference_as_percent_of_the_mean_size": 12.0, "mean_absolute_difference_in_changes_between_members_as_percent_of_their_mean_size": 6.0}, "RPBE against r²SCAN+rVV10": {"on_each_member's_sign": {"agree": 2, "disagree": 0}, "on_each_pair's_order": {"agree": 1, "disagree": 0}, "mean_difference": -0.52, "mean_absolute_difference_as_percent_of_the_mean_size": 20.4, "mean_absolute_difference_in_changes_between_members_as_percent_of_their_mean_size": 26.5}}}]}